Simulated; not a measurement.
{"property": "core-level binding energies and their shifts (XPS)", "surface": "amorphous Al₂O₃ with 7.2 OH per nm²", "species": "Hf(NEtMe)4 (tetrakis(ethylmethylamido)hafnium), after a reaction on the surface. It has become C12H33HfN4 (with H from the slab, bonded to the surface's O). Within the slab 1 Al–O and 1 O–H bonds opened.", "structure_from": "r²SCAN+rVV10 in our DFT code relaxed it, after a search with a learned potential. That search was for the whole adsorbate and met this product on the way, so other products may lie lower, and the barrier to it wasn't calculated. In that functional it lies at -2.56 eV from the clean slab and the free adsorbate.", "series": ["Core levels of the products of the adsorption of compounds of Hf on amorphous Al₂O₃ with 7.2 OH per nm², changing the ligands", "Core levels of the products of the adsorption of Hf(NEtMe)4 on hydroxylated amorphous oxides, changing the oxide"], "slab": "The slab was cut from a glass that the learned potential PET-MAD-S 1.6 quenched from the melt, and that r²SCAN+rVV10 relaxed to zero stress. Its lower part is held, and carries three split water molecules. That potential placed the water, and annealed the slab, and r²SCAN+rVV10 then chose among several forms. The cell holds 2 copies of that patch, and the counts and areas in its description are for one. Here its cell has 72 Al, 122 O, 60 H, Hf, 12 C and 4 N in all, on 2.22 nm², which makes 0.45 of the added species per nm². This is one patch of 1.1 nm² of one glass, whose sites differ from each other and from other patches'. The clean face is metastable, as a rearranged form of a slab of 111 atoms lies about 1.0 eV lower in r²SCAN+rVV10.", "definition": "A binding energy is the energy that takes one electron out of that atom's core shell, with the other electrons relaxed and the nuclei held, as in the main line of an X-ray photoelectron spectrum (XPS). It counts from the clean face's vacuum level, with the substrate's own lines held where they are on the clean face, as spectra are aligned in practice. A measured spectrum counts from the sample's Fermi level, and so lies several eV lower, so it's the distances between the lines here, the substrate's included, that compare with one. A shift is this line less the other, so that a positive one is a higher binding energy. Its initial-state part is the change in the depth of the shell's Kohn–Sham level without a hole, and its final-state part is the rest, which is negative where the hole is better screened. Satellites, multiplets and vibrations are left out.", "method": "Plane-wave PAW DFT in VASP 6.6.1, in r²SCAN, HSE06 and PBEsol, all on that one structure, with a cutoff of 450 eV, real-space projectors, Gaussian smearing of 0.05 eV, the Γ point, and the Coulomb kernel cut off across the vacuum. The PAW files are Al_GW, O, H, Hf_sv_GW, C and N_GW. Each energy is the difference of two self-consistent total energies, with and without the hole (ΔSCF). The hole is spherical and has no spin, and the rest of the core is frozen. The runs have no spin. The electron leaves the slab. Our own classical correction turns the thin slab, with a hole in every cell, into a thick solid with one hole. It treats the hole as a charge in a layered dielectric (after Komsa and Pasquarello, Phys. Rev. Lett. 110, 095505, 2013), whose permittivity is the slab's own answer to a field in r²SCAN. With a hole the bands' fillings are held, with few or no empty bands, so VASP's warnings of too few bands and of their order are expected. The energy is minimised until a step gains under 3 meV, or for at most 16 steps (twice, if those still gain over 30), in PBEsol from the ground state's orbitals, and then in each other functional from the last one's. That aims at the state which grows out of the ground state, though where the hole pulls an empty level down, electrons can drift into it. Charges are Bader's, from critic2, and count the hole's own. They're only a rough guide to a shift, since a hole makes its atom's basin swell, and the border between two atoms of one element moves easily. So a species' gain of Bader electrons overstates what the hole draws from the slab, most of all where its atom is bonded to the surface. A bond here is a distance within about 0.4 Å of the sum of two covalent radii.", "scale": "The calculation gives only differences, so each functional is made to match one measured line of each element, which no shift depends on: Hf 4f7/2 at 14.2 eV from the Fermi level in hafnium (as given by the X-Ray Data Booklet), with HSE06 made to match r²SCAN on HfCl4 gas instead; N 1s at 405.52 eV in NH3 gas (as given by Jana and Herbert, 2023); C 1s at 290.84 eV in CH4 gas (as given by Wang and Chong, 2025); O 1s at 539.9 eV in H2O gas (as given by Ozaki et al., 2016); Al 2p3/2 at 72.7 eV from the Fermi level in aluminium (as given by Preobrajenski et al., 2021), with HSE06 made to match r²SCAN on AlCl3 gas instead. ", "known_errors": "Our lab check was on OH, water and small molecules on oxides, half of them on TiO₂. r²SCAN missed 14 measured shifts between two lines of one element in one sample by 0.30 eV on average, or 11% of their mean size (HSE06 by 0.31 eV and PBEsol by 0.29 eV), and by 1.1 at most, and had the right sign in 14 of the 14 of 0.2 eV or more. It missed 4 distances between lines of unlike elements by 0.34 eV on average, or 0.16% (HSE06 by 0.26 eV and PBEsol by 0.53 eV), and by 0.5 at most. That met our own marks. It had no case like this one, with such a species on this sort of substrate, so these values' errors may be larger. A transition metal's own line in a compound is less sure: r²SCAN missed 6 measured shifts of Ti, Cr, Fe and Co between gases by 0.45 eV on average, or 18% (HSE06 by 0.30 eV). The scale of Hf and Al is set in a metallic crystal, and carries over to other materials less well. On such scales r²SCAN's binding energies of gases were off from measurements by -0.1 to +0.1 eV for Sn, -1.2 to -0.3 eV for Ti, -1.1 to -0.3 eV for Cr, +0.3 to +0.4 eV for Fe and +0.2 to +0.9 eV for Co (at most 0.3%), and no other element was tested. A distance between such a line and another element's has that error too, and shifts between like compounds should be surer. On the molecules by which we chose the PAW files, r²SCAN's shifts differed on average from those of all-electron PySCF, whose whole core relaxes, by 0.04 eV for Hf (2%; 3 molecules; 0.25 eV in the final-state part alone), 0.04 eV for N (1%; 8 molecules; 0.02 eV in the final-state part alone), 0.05 eV for C (1%; 10 molecules; 0.03 eV in the final-state part alone), 0.03 eV for O (2%; 8 molecules; 0.05 eV in the final-state part alone) and 0.15 eV for Al (6%; 6 molecules; 0.09 eV in the final-state part alone). In tests on a few insulators and semiconductors, a line moved by 0.03 eV on average and 0.16 at most with the holes twice as far apart, at the same coverage (21 holes, in PBEsol); by 0.03 eV on average and 0.10 at most with a thicker slab (9 holes, in PBEsol); by 0.01 eV on average and 0.08 at most with a finer k-mesh (15 holes, in PBEsol); by 0.03 eV on average and 0.13 at most with a cutoff of 600 eV and exact projectors (9 holes, in r²SCAN). Between our thin slabs of one compound, the distance of the substrate's own lines from each other varies by up to about 0.4 eV (0.7 in SrTiO₃). No shift of a surface species from a free molecule was checked against measurements, and such a one also has the error of the face's vacuum level. The lines are for this coverage, and include the field of the species in the other cells. In three PBEsol tests outside metals, a quarter of the coverage moved a line by 0.14 to 0.37 eV, or 14 to 27% of the species' change to the vacuum level. A line also depends on its structure: bonds 0.02 Å shorter moved one molecule's Hf 4f by 0.22 eV.", "substrate": {"about": "Its own lines are of a hole on one atom near the clean slab's middle, which is only 5 Å under its outermost atoms, moved by their initial-state shifts to the mean of that element's atoms there.", "binding_energy_eV": {"Al 2p3/2": {"r²SCAN": 79.2, "HSE06": 79.16, "PBEsol": 78.93}, "O 1s": {"r²SCAN": 536.03, "HSE06": 535.99, "PBEsol": 536.04}}, "standard_deviation_of_those_atoms'_levels_in_r²SCAN_eV": {"Al": 0.38, "O": 0.44}, "electronic_permittivity_in_the_slab's_middle_in_r²SCAN": 2.8, "change_of_the_vacuum_level_from_the_clean_face's_in_r²SCAN_eV": -0.47}, "lines": [{"line": "Hf 4f7/2", "atom": "Hf1", "which_is": "Hf in C12H33HfN4, bonded to 4 N, and to O of the surface", "atoms_like_it_with_itself": 1, "bond_lengths_ang": {"N": [2.04, 2.05, 2.07, 2.33], "surface O": [2.18]}, "height_over_the_clean_face's_outermost_heavy_atom_ang": 1.6, "binding_energy_eV": {"r²SCAN": 20.76, "HSE06": 20.77, "PBEsol": 20.4}, "shifts": [{"from": "free Hf(NEtMe)4's Hf bonded to 4 N", "eV": {"r²SCAN": 0.63, "HSE06": 0.65, "PBEsol": 0.54}, "initial-state_part_in_r²SCAN_eV": 1.17, "final-state_part_in_r²SCAN_eV": -0.54}], "in_r²SCAN": {"bader_charge_without_and_with_the_hole_e": [2.4, 2.41], "species'_gain_of_bader_electrons_with_the_hole": 0.13, "correction_for_the_hole's_images_already_included_eV": 2.0}}, {"line": "N 1s", "atom": "N2", "which_is": "N in C12H33HfN4, bonded to H, 2 C and Hf", "atoms_like_it_with_itself": 1, "bond_lengths_ang": {"H": [1.04], "C": [1.48, 1.48], "Hf": [2.33]}, "hydrogen_bonds": ["donated to O, 1.81 Å from the H"], "height_over_the_clean_face's_outermost_heavy_atom_ang": 0.3, "binding_energy_eV": {"r²SCAN": 404.72, "HSE06": 404.83, "PBEsol": 404.73}, "shifts": [{"from": "free Hf(NEtMe)4's N bonded to 2 C and Hf", "eV": {"r²SCAN": 1.96, "HSE06": 2.02, "PBEsol": 1.79}, "initial-state_part_in_r²SCAN_eV": 2.2, "final-state_part_in_r²SCAN_eV": -0.24}], "in_r²SCAN": {"bader_charge_without_and_with_the_hole_e": [-1.25, -1.22], "species'_gain_of_bader_electrons_with_the_hole": 0.1, "correction_for_the_hole's_images_already_included_eV": 1.89}}, {"line": "C 1s", "atom": "C3", "which_is": "C in C12H33HfN4, bonded to 3 H and N", "atoms_like_it_with_itself": 4, "bond_lengths_ang": {"H": [1.09, 1.1, 1.1], "N": [1.45]}, "height_over_the_clean_face's_outermost_heavy_atom_ang": 1.1, "binding_energy_eV": {"r²SCAN": 290.63, "HSE06": 290.66, "PBEsol": 290.56}, "shifts": [{"from": "free Hf(NEtMe)4's C bonded to 3 H and N (the mean of 4 such atoms, at 290.79 eV in r²SCAN, which lie from 290.73 to 290.92)", "eV": {"r²SCAN": -0.16, "HSE06": -0.15, "PBEsol": -0.21}, "initial-state_part_in_r²SCAN_eV": 0.52, "final-state_part_in_r²SCAN_eV": -0.68}], "in_r²SCAN": {"bader_charge_without_and_with_the_hole_e": [0.38, -0.76], "species'_gain_of_bader_electrons_with_the_hole": 0.06, "range_of_the_like_atoms'_initial-state_shifts_from_this_one_eV": [-0.09, 0.16], "correction_for_the_hole's_images_already_included_eV": 1.95}}, {"line": "N 1s", "atom": "N4", "which_is": "N in C12H33HfN4, bonded to 2 C and Hf", "atoms_like_it_with_itself": 3, "bond_lengths_ang": {"C": [1.45, 1.45], "Hf": [2.04]}, "height_over_the_clean_face's_outermost_heavy_atom_ang": 2.0, "binding_energy_eV": {"r²SCAN": 402.87, "HSE06": 402.91, "PBEsol": 403.01}, "shifts": [{"from": "free Hf(NEtMe)4's N bonded to 2 C and Hf", "eV": {"r²SCAN": 0.11, "HSE06": 0.1, "PBEsol": 0.07}, "initial-state_part_in_r²SCAN_eV": 0.69, "final-state_part_in_r²SCAN_eV": -0.58}], "in_r²SCAN": {"bader_charge_without_and_with_the_hole_e": [-1.3, -1.21], "species'_gain_of_bader_electrons_with_the_hole": 0.07, "range_of_the_like_atoms'_initial-state_shifts_from_this_one_eV": [-0.18, 0.03], "correction_for_the_hole's_images_already_included_eV": 2.0}}, {"line": "C 1s", "atom": "C5", "which_is": "C in C12H33HfN4, bonded to 2 H, N and C", "atoms_like_it_with_itself": 3, "bond_lengths_ang": {"H": [1.09, 1.11], "N": [1.46], "C": [1.53]}, "height_over_the_clean_face's_outermost_heavy_atom_ang": 4.3, "binding_energy_eV": {"r²SCAN": 290.79, "HSE06": 290.83, "PBEsol": 290.77}, "shifts": [{"from": "free Hf(NEtMe)4's C bonded to 2 H, N and C", "eV": {"r²SCAN": -0.03, "HSE06": -0.03, "PBEsol": -0.06}, "initial-state_part_in_r²SCAN_eV": 0.54, "final-state_part_in_r²SCAN_eV": -0.57}], "in_r²SCAN": {"bader_charge_without_and_with_the_hole_e": [0.42, -0.74], "species'_gain_of_bader_electrons_with_the_hole": 0.07, "range_of_the_like_atoms'_initial-state_shifts_from_this_one_eV": [-0.03, 0.07], "correction_for_the_hole's_images_already_included_eV": 2.13}}, {"line": "C 1s", "atom": "C6", "which_is": "C in C12H33HfN4, bonded to 2 H, N and C", "atoms_like_it_with_itself": 1, "bond_lengths_ang": {"H": [1.09, 1.1], "N": [1.48], "C": [1.52]}, "height_over_the_clean_face's_outermost_heavy_atom_ang": 0.8, "binding_energy_eV": {"r²SCAN": 291.28, "HSE06": 291.34, "PBEsol": 291.2}, "shifts": [{"from": "free Hf(NEtMe)4's C bonded to 2 H, N and C", "eV": {"r²SCAN": 0.46, "HSE06": 0.48, "PBEsol": 0.36}, "initial-state_part_in_r²SCAN_eV": 1.13, "final-state_part_in_r²SCAN_eV": -0.67}], "in_r²SCAN": {"bader_charge_without_and_with_the_hole_e": [0.33, -0.77], "species'_gain_of_bader_electrons_with_the_hole": 0.08, "correction_for_the_hole's_images_already_included_eV": 1.91}}, {"line": "C 1s", "atom": "C7", "which_is": "C in C12H33HfN4, bonded to 3 H and C", "atoms_like_it_with_itself": 3, "bond_lengths_ang": {"H": [1.09, 1.09, 1.09], "C": [1.52]}, "height_over_the_clean_face's_outermost_heavy_atom_ang": 3.8, "binding_energy_eV": {"r²SCAN": 290.13, "HSE06": 290.14, "PBEsol": 290.09}, "shifts": [{"from": "free Hf(NEtMe)4's C bonded to 3 H and C", "eV": {"r²SCAN": 0.02, "HSE06": 0.02, "PBEsol": -0.02}, "initial-state_part_in_r²SCAN_eV": 0.56, "final-state_part_in_r²SCAN_eV": -0.54}], "in_r²SCAN": {"bader_charge_without_and_with_the_hole_e": [-0.03, -1.12], "species'_gain_of_bader_electrons_with_the_hole": 0.05, "range_of_the_like_atoms'_initial-state_shifts_from_this_one_eV": [-0.02, 0.11], "correction_for_the_hole's_images_already_included_eV": 2.09}}, {"line": "C 1s", "atom": "C8", "which_is": "C in C12H33HfN4, bonded to 3 H and C", "atoms_like_it_with_itself": 1, "bond_lengths_ang": {"H": [1.09, 1.09, 1.09], "C": [1.52]}, "height_over_the_clean_face's_outermost_heavy_atom_ang": 1.1, "binding_energy_eV": {"r²SCAN": 290.45, "HSE06": 290.48, "PBEsol": 290.35}, "shifts": [{"from": "free Hf(NEtMe)4's C bonded to 3 H and C", "eV": {"r²SCAN": 0.34, "HSE06": 0.36, "PBEsol": 0.24}, "initial-state_part_in_r²SCAN_eV": 1.16, "final-state_part_in_r²SCAN_eV": -0.82}], "in_r²SCAN": {"bader_charge_without_and_with_the_hole_e": [0.01, -1.13], "species'_gain_of_bader_electrons_with_the_hole": 0.07, "correction_for_the_hole's_images_already_included_eV": 1.93}}, {"line": "O 1s", "atom": "O9", "which_is": "surface O bonded to H and Al, and to Hf of the species", "atoms_like_it_with_itself": 1, "bond_lengths_ang": {"H": [0.97], "Al": [1.92], "species Hf": [2.18]}, "height_over_the_clean_face's_outermost_heavy_atom_ang": -0.5, "binding_energy_eV": {"r²SCAN": 537.03, "HSE06": 537.03, "PBEsol": 537.0}, "shifts": [{"from": "the substrate's own line", "eV": {"r²SCAN": 1.0, "HSE06": 1.03, "PBEsol": 0.95}, "initial-state_part_in_r²SCAN_eV": 0.74, "final-state_part_in_r²SCAN_eV": 0.26}], "in_r²SCAN": {"bader_charge_without_and_with_the_hole_e": [-1.39, -0.87], "correction_for_the_hole's_images_already_included_eV": 1.87}}, {"line": "Al 2p3/2", "atom": "Al10", "which_is": "surface Al bonded to 4 O", "atoms_like_it_with_itself": 1, "bond_lengths_ang": {"O": [1.74, 1.78, 1.79, 1.81]}, "height_over_the_clean_face's_outermost_heavy_atom_ang": -3.0, "binding_energy_eV": {"r²SCAN": 79.3, "HSE06": 79.27, "PBEsol": 79.08}, "shifts": [{"from": "the substrate's own line", "eV": {"r²SCAN": 0.1, "HSE06": 0.11, "PBEsol": 0.15}, "initial-state_part_in_r²SCAN_eV": -0.01, "final-state_part_in_r²SCAN_eV": 0.11}], "in_r²SCAN": {"bader_charge_without_and_with_the_hole_e": [2.48, 2.94], "correction_for_the_hole's_images_already_included_eV": 1.69}}, {"line": "O 1s", "atom": "O11", "which_is": "surface O bonded to 2 Al", "atoms_like_it_with_itself": 1, "bond_lengths_ang": {"Al": [1.7, 1.72]}, "height_over_the_clean_face's_outermost_heavy_atom_ang": -4.9, "binding_energy_eV": {"r²SCAN": 534.59, "HSE06": 534.52, "PBEsol": 534.65}, "shifts": [{"from": "the substrate's own line", "eV": {"r²SCAN": -1.45, "HSE06": -1.47, "PBEsol": -1.39}, "initial-state_part_in_r²SCAN_eV": -1.33, "final-state_part_in_r²SCAN_eV": -0.12}], "in_r²SCAN": {"bader_charge_without_and_with_the_hole_e": [-1.64, -0.91], "correction_for_the_hole's_images_already_included_eV": 1.63}}, {"line": "O 1s", "atom": "O12", "which_is": "surface O bonded to 2 Al", "atoms_like_it_with_itself": 1, "bond_lengths_ang": {"Al": [1.74, 1.77]}, "hydrogen_bonds": ["accepted from N, 1.81 Å from the H"], "height_over_the_clean_face's_outermost_heavy_atom_ang": -2.3, "binding_energy_eV": {"r²SCAN": 535.31, "HSE06": 535.26, "PBEsol": 535.39}, "shifts": [{"from": "the substrate's own line", "eV": {"r²SCAN": -0.72, "HSE06": -0.73, "PBEsol": -0.65}, "initial-state_part_in_r²SCAN_eV": -0.51, "final-state_part_in_r²SCAN_eV": -0.21}], "in_r²SCAN": {"bader_charge_without_and_with_the_hole_e": [-1.62, -0.91], "correction_for_the_hole's_images_already_included_eV": 1.73}}], "agreement_of_the_functionals": {"shifts_whose_sign_they_agree_on": 9, "shifts_whose_sign_they_disagree_on": 0, "other_shifts_within_0.1_eV_of_zero_in_one_or_more": 3, "their_mean_span": "0.09 eV, or 15% of the shifts' mean size"}, "clean_face's_top_atoms'_binding_energies_in_r²SCAN_eV": ["O bonded to H and 2 Al, 1.3 Å deep: 537.32", "O bonded to H and 2 Al, 2.4 Å deep: 537.54", "Al bonded to 5 O, 1.4 Å deep: 79.40", "Al bonded to 5 O, 3.2 Å deep: 79.84", "O bonded to H and Al, 0.0 Å deep: 536.31", "O bonded to H and Al, 0.5 Å deep: 537.19", "O bonded to H and 3 Al, 2.9 Å deep: 537.35", "Al bonded to 6 O, 2.8 Å deep: 79.67", "O bonded to 3 Al, 2.8 Å deep: 535.97", "O bonded to 3 Al, 2.8 Å deep: 536.76", "Al bonded to 4 O, 3.0 Å deep: 79.31", "O bonded to 2 Al, 2.5 Å deep: 535.84"], "structure": {"about": "In Å, with z along the outward normal. The atoms with lines are numbered, and the rest of the species and the slab's nearest atoms follow.", "cell_ang": [[14.947, 0.0, 0.0], [-0.473, 14.837, 0.0], [0.0, 0.0, 28.0]], "atoms": ["Hf1 0.00 0.00 0.00", "N2 1.31 -1.44 -1.28", "C3 -2.76 -1.11 -0.49", "N4 -2.00 -0.19 0.35", "C5 0.01 -1.70 2.68", "C6 1.39 -2.83 -0.79", "C7 -2.15 1.47 2.18", "C8 0.01 -3.37 -0.49", "O9 -0.50 0.41 -2.09", "Al10 0.07 -2.77 -4.63", "O11 -1.36 -4.53 -6.47", "O12 0.44 -1.22 -3.94", "H 0.81 -1.46 -2.19", "C 2.82 2.80 1.24", "C 1.39 2.34 1.53", "N 0.66 1.91 0.34", "C 0.19 3.07 -0.41", "H 3.40 1.98 0.81", "H 2.83 3.64 0.54", "H 3.32 3.13 2.15", "H 0.84 3.16 2.01", "H 1.42 1.52 2.25", "H -0.41 2.77 -1.27", "H -0.44 3.71 0.22", "H 1.01 3.69 -0.79", "C 0.13 -1.22 4.13", "N 0.74 -0.89 1.71", "C 2.17 -0.90 1.97", "H -0.16 -0.17 4.21", "H 1.15 -1.32 4.51", "H -0.52 -1.81 4.77", "H 0.36 -2.75 2.63", "H -1.04 -1.70 2.39", "H 2.43 -0.39 2.91", "H 2.72 -0.39 1.18", "H 2.58 -1.92 2.05", "C -2.84 0.39 1.38", "H -1.90 2.32 1.55", "H -1.23 1.10 2.63", "H -2.81 1.83 2.98", "H -3.19 -0.41 2.06", "H -3.76 0.80 0.91", "H -2.15 -1.53 -1.30", "H -3.61 -0.60 -0.97", "H -3.17 -1.95 0.08", "C 2.65 -0.93 -1.64", "H 0.06 -4.41 -0.14", "H -0.65 -3.32 -1.36", "H -0.47 -2.80 0.32", "H 1.89 -3.44 -1.56", "H 2.02 -2.84 0.10", "H 3.14 -1.62 -2.35", "H 3.30 -0.86 -0.78", "H 2.57 0.05 -2.11", "H -1.35 0.86 -2.02", "Al -1.10 -3.03 -7.23", "Al -0.87 -6.13 -6.84", "Al -0.18 0.44 -3.98", "O 1.36 -3.97 -4.36", "O -1.57 -3.31 -4.15", "O 0.26 -2.26 -6.35", "H 0.03 -5.32 -2.06", "H 1.07 2.01 -2.72", "H 3.70 2.65 -1.28", "H 2.49 4.32 -2.58", "O 5.60 -0.67 -1.57", "Al 1.43 -0.78 -6.17", "O 1.67 4.70 -2.98", "O -1.94 1.21 -4.03", "O -0.02 0.41 -5.87", "O 0.88 1.97 -3.67", "O -0.60 -5.64 -2.71", "H 4.99 -2.25 -4.23", "O -2.61 -2.08 -6.72", "O -2.37 -7.11 -6.69", "H 5.97 -1.52 -1.33", "O -0.92 -3.24 -8.93", "O 0.37 -6.61 -5.72"]}, "run_times": ["the ground state of a slab in VASP, in PBEsol and then r²SCAN and then HSE06, with its answer to a field (271 atoms): 6,241 s on 16 vCPUs (AMD EPYC).", "a core hole of a slab in VASP, in PBEsol and then r²SCAN and then HSE06, 12 runs (271 atoms): 3,766 to 5,992 s each on 16 vCPUs (AMD EPYC, Intel Xeon)."]}